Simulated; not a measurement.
{"material": "amorphous SiO₂/largely crystalline HfO₂ with an oxide layer of 50% La and 50% Mg", "family": "dipole layers between amorphous silica and largely crystalline hafnia", "design": {"dopant": "La", "codopant": "Mg", "share": 50}, "added_cations_1e14_per_cm2": {"La": 3.63, "Mg": 3.63}, "method": "Learned potentials made this structure. NEP89 quenched the two films, and PET-MAD relaxed them, and then, with every mass set to 25 u, melted the middle of the stack at 5000 K, held it at 3200 K for 4.5 ps, cooled it to 1400 K in 9 ps and then to 100 K, and relaxed it. r²SCAN at 500 eV (PAW, Γ point, dipole correction) then relaxed it for up to 12 steps, towards 0.12 eV/Å. Atoms tagged 0 stayed where the potentials put them, and those tagged 2 moved as one body. The undoped stacks' and crystalline oxides' values were calculated beforehand in the DFT code, with the same PAW files. A threshold shift is the vacuum step of a blank, which is the same stack with a layer of HfO₂, less this stack's.", "check_against_measurements": "This method missed its check: for six elements, differences between mean shifts were 0.32 V off, where 0.25 was allowed and predicting no change gives 0.44. That supports a large change's direction, and not its size. The other quantities are unchecked.", "limits": "There is no silicon channel, gate metal or fixed charge, and the layer was put at the interface by hand. The potentials have no explicit long-range electrostatics. PET-MAD's energies favour large dipoles more than r²SCAN's do, so it probably exaggerates differences between layers. The slab's free faces can set its gap. The melt's height is fixed by an assumed volume for each oxide, which the added thickness mostly repeats.", "note": "This is one small glass. Its step scatters from glass to glass by 0.6 to 1.2 V, depending on the layer, so only the mean of many is a prediction. A state's shares are as the DFT code divides it among the atoms, and another division would give other shares.", "zero_of_the_shifts": "The blank only adds HfO₂ to HfO₂, which should shift nothing, yet its vacuum step lies 0.26 ± 0.05 V from that of the stack with no layer, for an unknown cause. So the zero of these shifts is unsure by about that much, and those from the blank were mostly more negative than the measured ones.", "threshold_shift_of_all_cells_V": {"mean": -0.512, "standard_error": 0.077, "cells": 128, "mean_from_the_stack_with_no_layer": -0.247}, "r2SCAN": {"vacuum_step_hafnia_less_silica_eV": -1.345, "slab_gap_eV": 3.836, "highest_filled_state_shares": {"Si": 0.04, "O": 0.95, "Hf": 0.0, "Mg": 0.01, "La": 0.0}, "lowest_empty_state_shares": {"Si": 0.01, "O": 0.45, "Hf": 0.34, "Mg": 0.03, "La": 0.15}, "threshold_shift_V": -0.271, "largest_force_left_eV_per_angstrom": 0.068, "dopants": {"La": {"effective_coordination_number": 4.63, "oxygen_bond_angstrom": 2.385, "share_of_its_oxygens_on_Si": 0.5, "share_of_its_oxygens_on_Hf": 0.61}, "Mg": {"effective_coordination_number": 4.49, "oxygen_bond_angstrom": 2.014, "share_of_its_oxygens_on_Si": 0.63, "share_of_its_oxygens_on_Hf": 0.58}}, "Si_O_Si_bridges": 39, "oxygens_on_one_Si": 18, "O_O_bonds": 0}, "structure_from_the_learned_potentials": {"cell_angstrom": [10.5, 10.5, 29.0], "elements": "Si O Si O O O O O O Si O O O O Si Si O Si O Si O O O O Si O Si Si O O Si O O Si Si Si O O O Si O Si O O O Si Si Si Si O O O O O O O O O O O Si Si O O Si O O Si O O O O Hf O O O O O O O O O O O Hf Hf Hf O Hf O O O O O Hf Hf O O Hf O Hf O O O Hf O O O O Hf Hf O O Hf O O O O Hf Hf O O Hf Hf O O Hf O O Hf O O O Hf Hf O O O Hf O Hf O Hf O Mg O La O O La Mg O La O La O O O O O Mg Mg", "tags": "111010101100101011100001100001100000100110101101111001101110001000011100111121222112111212221112212122221211222122212111211211122111122112212222111111111111111111", "positions_angstrom": [[3.9, 7.964, 14.754], [10.279, 0.788, 10.276], [0.226, 8.133, 13.191], [9.895, 1.526, 6.36], [1.633, 3.316, 13.453], [2.95, 8.216, 5.638], [5.468, 3.431, 12.732], [3.954, 6.67, 9.063], [9.941, 7.183, 14.213], [0.849, 2.476, 12.248], [7.539, 0.433, 5.592], [5.524, 9.154, 5.563], [1.149, 7.381, 12.048], [8.316, 4.594, 8.004], [6.298, 9.855, 11.077], [4.426, 3.384, 8.886], [3.813, 1.615, 12.86], [7.258, 4.38, 9.191], [1.745, 2.241, 10.873], [0.412, 2.685, 6.903], [1.203, 8.597, 7.55], [1.874, 0.763, 8.528], [1.94, 2.366, 6.487], [7.248, 5.683, 10.168], [8.062, 5.81, 11.556], [10.326, 4.081, 6.338], [7.068, 9.426, 6.033], [8.041, 10.284, 8.633], [0.317, 2.795, 8.532], [5.478, 8.735, 10.246], [1.312, 3.279, 15.157], [9.375, 7.399, 7.584], [2.1, 6.208, 7.132], [9.219, 7.242, 5.966], [4.06, 9.236, 6.293], [2.875, 1.327, 7.338], [0.484, 1.035, 12.897], [3.12, 4.274, 8.558], [8.546, 5.795, 5.641], [8.409, 3.001, 11.7], [5.503, 0.793, 11.202], [1.636, 7.568, 6.36], [6.844, 9.509, 12.544], [5.764, 4.244, 8.533], [7.759, 3.183, 10.203], [4.873, 2.217, 11.771], [8.265, 1.59, 6.469], [4.135, 8.307, 9.347], [0.469, 6.8, 10.688], [4.434, 3.002, 10.444], [7.681, 10.136, 10.199], [0.289, 7.352, 5.433], [3.415, 0.221, 6.294], [9.617, 6.043, 11.216], [2.928, 8.898, 10.198], [9.588, 9.929, 8.297], [7.269, 8.84, 15.235], [7.978, 1.636, 12.384], [10.013, 3.249, 11.759], [7.849, 1.303, 8.047], [10.303, 8.498, 8.347], [2.657, 5.803, 8.607], [1.462, 5.942, 9.75], [7.112, 9.356, 7.665], [8.732, 4.411, 6.46], [4.313, 8.902, 7.844], [8.168, 8.371, 5.432], [0.877, 1.627, 9.539], [0.193, 4.297, 15.603], [10.44, 8.086, 9.88], [4.19, 2.051, 7.984], [7.878, 3.098, 5.967], [4.358, 9.71, 18.143], [3.42, 2.937, 18.45], [0.749, 5.706, 19.96], [7.656, 0.493, 19.934], [0.724, 4.068, 23.567], [4.332, 0.574, 19.825], [4.226, 4.069, 23.567], [0.725, 9.318, 23.568], [9.477, 1.659, 21.558], [6.474, 8.31, 18.128], [4.289, 5.584, 19.935], [7.725, 9.316, 23.567], [6.279, 5.16, 13.913], [5.84, 6.792, 19.4], [0.078, 0.222, 14.865], [4.227, 9.317, 23.567], [2.517, 6.563, 19.347], [5.976, 9.634, 21.748], [5.974, 1.661, 21.558], [9.477, 9.634, 21.747], [4.493, 8.566, 16.25], [0.292, 9.288, 16.25], [6.325, 7.439, 16.231], [2.475, 8.167, 23.138], [4.222, 6.877, 23.505], [2.817, 5.674, 17.615], [9.476, 2.917, 23.14], [4.078, 9.126, 13.673], [4.226, 5.502, 22.037], [7.728, 4.068, 23.568], [7.728, 6.875, 23.508], [4.227, 1.627, 23.514], [9.592, 6.795, 19.371], [2.475, 4.386, 21.749], [5.846, 3.227, 17.922], [1.212, 9.265, 13.803], [9.477, 4.381, 21.745], [5.976, 2.917, 23.141], [9.477, 8.166, 23.139], [5.997, 0.411, 17.799], [0.726, 6.875, 23.512], [4.227, 0.255, 22.042], [2.47, 6.913, 21.554], [7.977, 2.961, 19.185], [0.727, 1.626, 23.513], [5.132, 6.79, 14.555], [4.191, 4.234, 17.166], [0.422, 9.654, 18.172], [2.478, 1.664, 21.559], [8.708, 0.734, 14.927], [9.532, 1.771, 19.469], [2.476, 2.919, 23.142], [0.682, 0.296, 19.945], [4.068, 8.08, 19.246], [2.336, 1.646, 19.38], [5.977, 4.384, 21.749], [5.977, 6.91, 21.556], [6.136, 1.796, 19.308], [7.69, 5.978, 19.816], [7.419, 5.854, 15.349], [9.329, 5.999, 17.608], [7.727, 0.252, 22.04], [0.725, 5.504, 22.038], [9.423, 0.579, 17.88], [0.695, 2.742, 19.113], [7.726, 1.625, 23.51], [0.727, 0.254, 22.041], [1.122, 7.762, 18.476], [7.728, 5.501, 22.038], [9.479, 6.91, 21.556], [5.976, 8.167, 23.138], [2.477, 9.638, 21.75], [3.844, 3.204, 14.046], [1.081, 1.733, 15.568], [2.652, 10.059, 12.103], [7.907, 4.401, 12.479], [9.502, 9.006, 12.568], [0.734, 6.554, 16.119], [8.069, 8.112, 13.586], [5.754, 5.836, 17.563], [7.831, 4.311, 17.264], [2.484, 0.002, 18.024], [6.703, 0.447, 14.342], [2.569, 7.14, 14.92], [2.835, 3.649, 15.647], [5.346, 3.994, 15.277], [9.247, 8.67, 18.906], [7.216, 6.689, 12.595], [9.191, 0.17, 11.668], [7.786, 9.863, 18.296]]}, "structure_after_r2SCAN": {"cell_angstrom": [10.5, 10.5, 29.0], "elements": "Si O Si O O O O O O Si O O O O Si Si O Si O Si O O O O Si O Si Si O O Si O O Si Si Si O O O Si O Si O O O Si Si Si Si O O O O O O O O O O O Si Si O O Si O O Si O O O O Hf O O O O O O O O O O O Hf Hf Hf O Hf O O O O O Hf Hf O O Hf O Hf O O O Hf O O O O Hf Hf O O Hf O O O O Hf Hf O O Hf Hf O O Hf O O Hf O O O Hf Hf O O O Hf O Hf O Hf O Mg O La O O La Mg O La O La O O O O O Mg Mg", "tags": "111010101100101011100001100001100000100110101101111001101110001000011100111121222112111212221112212122221211222122212111211211122111122112212222111111111111111111", "positions_angstrom": [[3.965, 7.813, 14.613], [10.222, 0.785, 10.253], [0.299, 8.022, 13.193], [9.895, 1.526, 6.36], [1.58, 3.081, 13.527], [2.95, 8.216, 5.638], [5.528, 3.306, 12.641], [3.954, 6.67, 9.063], [10.018, 6.942, 14.073], [0.772, 2.344, 12.251], [7.539, 0.433, 5.592], [5.524, 9.154, 5.563], [1.17, 7.364, 11.972], [8.316, 4.594, 8.004], [6.306, 9.777, 11.08], [4.426, 3.384, 8.886], [3.821, 1.53, 12.795], [7.255, 4.367, 9.167], [1.712, 2.155, 10.902], [0.412, 2.685, 6.903], [1.203, 8.597, 7.55], [1.874, 0.763, 8.528], [1.94, 2.366, 6.487], [7.246, 5.676, 10.125], [8.084, 5.763, 11.495], [10.326, 4.081, 6.338], [7.068, 9.426, 6.033], [8.041, 10.284, 8.633], [0.317, 2.795, 8.532], [5.488, 8.65, 10.253], [1.27, 2.859, 15.226], [9.375, 7.399, 7.584], [2.1, 6.208, 7.132], [9.219, 7.242, 5.966], [4.06, 9.236, 6.293], [2.875, 1.327, 7.338], [0.352, 0.91, 12.87], [3.12, 4.274, 8.558], [8.546, 5.795, 5.641], [8.395, 2.938, 11.63], [5.475, 0.688, 11.117], [1.636, 7.568, 6.36], [6.837, 9.438, 12.553], [5.764, 4.244, 8.533], [7.766, 3.158, 10.135], [4.904, 2.109, 11.715], [8.265, 1.59, 6.469], [4.148, 8.294, 9.34], [0.461, 6.774, 10.641], [4.421, 2.94, 10.426], [7.688, 10.061, 10.198], [0.289, 7.352, 5.433], [3.415, 0.221, 6.294], [9.634, 5.993, 11.161], [2.935, 8.892, 10.177], [9.588, 9.929, 8.297], [7.36, 8.522, 15.289], [7.947, 1.586, 12.284], [10.002, 3.212, 11.774], [7.849, 1.303, 8.047], [10.303, 8.498, 8.347], [2.657, 5.803, 8.607], [1.45, 5.918, 9.717], [7.112, 9.356, 7.665], [8.732, 4.411, 6.46], [4.313, 8.902, 7.844], [8.168, 8.371, 5.432], [0.852, 1.603, 9.532], [0.16, 3.918, 15.661], [10.42, 8.084, 9.881], [4.19, 2.051, 7.984], [7.878, 3.098, 5.967], [4.4, 9.332, 18.01], [4.026, 2.471, 18.526], [0.767, 5.381, 19.695], [7.678, 0.226, 19.643], [0.775, 3.72, 23.316], [4.407, 0.116, 19.611], [4.276, 3.72, 23.316], [0.776, 8.969, 23.316], [9.528, 1.311, 21.306], [6.515, 7.956, 17.997], [4.324, 5.2, 19.701], [7.776, 8.968, 23.315], [6.19, 5.034, 13.669], [5.882, 6.42, 19.208], [-0.192, -0.062, 14.744], [4.277, 8.969, 23.316], [2.566, 6.194, 19.107], [6.027, 9.286, 21.496], [6.025, 1.313, 21.307], [9.527, 9.286, 21.495], [4.55, 8.262, 16.14], [0.117, 8.932, 16.055], [6.352, 7.05, 16.113], [2.525, 7.818, 22.887], [4.273, 6.528, 23.254], [2.847, 5.248, 17.4], [9.527, 2.569, 22.889], [4.14, 9.124, 13.7], [4.277, 5.154, 21.786], [7.778, 3.719, 23.317], [7.779, 6.527, 23.256], [4.278, 1.279, 23.263], [9.593, 6.445, 19.14], [2.526, 4.038, 21.498], [6.105, 2.727, 17.101], [1.287, 9.147, 13.799], [9.527, 4.033, 21.494], [6.027, 2.568, 22.89], [9.527, 7.818, 22.887], [6.015, 0.038, 17.452], [0.776, 6.527, 23.26], [4.278, -0.093, 21.79], [2.521, 6.564, 21.302], [8.038, 2.651, 18.79], [0.777, 1.278, 23.262], [5.237, 6.754, 14.307], [4.344, 3.895, 16.974], [0.492, 9.323, 17.943], [2.528, 1.316, 21.308], [8.465, 0.619, 14.896], [9.582, 1.452, 19.224], [2.526, 2.57, 22.891], [0.769, -0.02, 19.7], [4.095, 7.68, 19.052], [2.467, 1.316, 19.144], [6.028, 4.036, 21.498], [6.027, 6.562, 21.304], [6.131, 1.557, 18.818], [7.75, 5.649, 19.626], [7.36, 5.441, 15.179], [9.33, 5.723, 17.331], [7.778, -0.096, 21.789], [0.776, 5.156, 21.786], [9.489, 0.257, 17.659], [0.841, 2.373, 18.796], [7.776, 1.277, 23.258], [0.778, -0.094, 21.79], [1.249, 7.439, 18.164], [7.779, 5.153, 21.787], [9.53, 6.561, 21.304], [6.026, 7.819, 22.886], [2.528, 9.29, 21.499], [3.662, 3.113, 13.937], [0.854, 1.349, 15.554], [2.646, 10.0, 12.093], [7.901, 4.351, 12.386], [9.552, 9.036, 12.776], [0.835, 6.286, 15.948], [8.065, 8.027, 13.531], [5.728, 5.479, 17.399], [8.306, 3.792, 16.728], [2.556, -0.304, 17.776], [6.394, 0.078, 14.629], [2.644, 6.949, 14.679], [2.802, 3.027, 15.751], [4.94, 4.161, 14.992], [9.348, 8.343, 18.731], [7.236, 6.641, 12.522], [9.156, 0.131, 11.685], [7.856, 9.505, 18.081]]}, "run_times": ["melt and quench of 2 cells with the learned potential PET-MAD, 64 runs (162 atoms): 2,331 to 4,431 s each on 4 vCPUs (AMD EPYC, Intel Xeon).", "r²SCAN relaxation, 128 runs (162 atoms): 132 to 919 s each on 16 vCPUs (AMD EPYC, Intel Xeon).", "HSE06 single point, 4 runs (162 atoms): 407 to 680 s each on 16 vCPUs (AMD EPYC, Intel Xeon)."]}